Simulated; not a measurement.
{"formula": "In3AsP2", "space_group": "Cc", "property": "point defect", "of": {"defect": "Se on P's site", "site": ["P", "4a", 0.3825, 0.417, 0.1282]}, "method": {"name": "r²SCAN+rVV10 supercell at one k-point, searched from several starting structures in PBEsol, corrected for its size, and set against HSE06's band edges", "program": "VASP 6.6.1, with our DFT code for the band edges and the permittivity, and pydefect 0.10.1 for the correction", "known_error": "Twenty donors' levels were 0.15 eV from measured ones on average, but the seven deeper than 0.1 eV were 0.4 off and the worst 1.4; formation energies were 0.5 eV off for Schottky and Frenkel pairs, nearly all in halides, and a like calculation of neutral oxygen vacancies was 0.8 eV off."}, "notes": ["Only the nearest neighbours are listed, so longer bonds may be left out."], "caution": "Some of these results are doubtful; see the notes after them.", "values": {"host_band_gap_eV": 1.07, "stable_charges": [1, 0], "transition_levels": [{"charges": "+1/0", "above_valence_band_eV": 1.06, "below_conduction_band_eV": 0.01, "kind": "shallow donor"}], "formation_energy_with_fermi_level_at_valence_band_top_eV": {"+1": -0.74, "0": 0.32}, "formation_energy_with_fermi_level_in_mid_gap_eV": -0.21, "growth_for_these_energies": {"favours_the_defect": "most", "chemical_potentials_from_elements_at_0_K_eV": {"Se": -1.31, "P": -0.7}, "in_equilibrium_with": ["solid InAs from the Materials Project", "solid InSe from the Materials Project"]}}, "structure": {"cell": {"a": 7.286, "b": 12.624, "c": 7.284, "beta": 109.45}, "sites": [["In", "4a", 0, 0.083, 0], ["In", "4a", 0.0097, 0.2459, 0.5008], ["In", "4a", 0.0118, 0.4124, 0.0086], ["As", "4a", 0.3821, 0.0842, 0.1275], ["P", "4a", 0.3819, 0.2517, 0.6285], ["P", "4a", 0.3825, 0.417, 0.1282]], "relaxed_in": "r²SCAN+rVV10", "starting_structure": "a calculated one from the Alexandria database"}, "ground_state": {"method": "r²SCAN+rVV10", "program": "our DFT code", "energy_above_hull_meV_per_atom": 2, "magnetic_order": "none"}, "notes_on_the_results": {"notes": ["Charges from +3 to −1 were calculated, in a supercell of 48 atoms whose images lie 11.1 Å apart. There, at one mean-value k-point, away from Γ, VASP relaxed 17 defect structures with PBEsol, and then, with r²SCAN+rVV10, the best at each charge that the defect held. A relaxation stops, often at its first step in the second functional, once it is predicted to gain under 4 meV more in the first or 8 meV in the second, and that gain is counted. One that runs out of steps may have up to 50 meV left. The size correction (after Kumagai and Oba) uses a static permittivity of 13.4. Of two sites it is on the one that is lowest at a charge of +1, by 0.00 eV in PBEsol. Its other charges were started only there, and on another site its levels may differ.", "Aligned by the mean electrostatic potential, HSE06's valence-band top lies 0.20 eV below r²SCAN+rVV10's, and its conduction-band bottom 0.13 eV above r²SCAN+rVV10's, whose gap is 0.74 eV with the supercell's settings. Unless it is said below, a deep level stays put while those edges move, so its depth changes by that edge's shift.", "The level (+1/0) is shallow: no deeper state of its electron was found by a search that began in PBEsol, and a hydrogen-like model with a calculated band mass of 0.077 free-electron masses binds it by under 0.01 eV.", "At a charge of +1, it has 4 In at 2.71 Å, where P had 4 In at 2.55 Å.", "These energies put the crystal 2 meV per atom above its competing phases of other formulas, which is within the functional's error, so it is taken as level with them, which narrows the chemical potentials' range or fixes them.", "At a charge of −1 the extra electrons spread widely from each of the search's usual starting structures that settled in PBEsol, whose conduction band lies too low. So four distorted starting structures were relaxed again at a k-point where that band lies 0.20 eV higher. The lowest structure that kept those electrons localised was relaxed in r²SCAN+rVV10 at the usual k-point, and kept them there too.", "With the Fermi level at the valence-band top, the formation energy is 2.09 eV at a charge of +3 and 3.51 eV at −1. By these runs those charges are never stable, and in a larger cell the defect may not keep them.", "With the Fermi level less than 0.74 eV above the valence-band top its energy is below zero, so it would form until it had pushed the Fermi level back.", "The remaining notes are on the crystal's structure and ground state.", "At its size, the gap in r²SCAN+rVV10 is typically 20 to 40% too narrow, by our tests, and can be under half the real one."]}, "run_times": {"this_property": ["Our DFT code, r²SCAN single point, 2 runs (12 atoms): 7 s (36 k-points) and 27 s (5×5×5 k-mesh) on 4 vCPUs.", "Our DFT code, r²SCAN single point with band energies, 2 runs (12 atoms): 12 s (4×4×4 k-mesh, bands at 4 k-points) and 39 s (80 k-points, bands at 129 k-points) on 4 vCPUs.", "Our DFT code, r²SCAN single point with band energies (12 atoms, 80 k-points, bands at 5 k-points): 8 s on 16 vCPUs (Intel Xeon).", "Our DFT code, HSE06 single point (12 atoms, 60 k-points): 3.5 min on 16 vCPUs (Intel Xeon).", "Our DFT code, r²SCAN DFPT Γ-point phonons, permittivity and Born charges with their ground state (12 atoms, 5×5×5 k-mesh, further k-points of its own for the field's response): 2.0 min on 16 vCPUs (AMD EPYC).", "pydefect, finite-size charge corrections, 18 runs: 1 to 3 s each on 4 vCPUs, summing to 36 s.", "Its runs, timed or not, include those on the perfect crystal, and any on an element, but not those behind its hull of competing phases."]}}